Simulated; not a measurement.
{"formula": "SrZnBi2", "space_group": "I4/mmm", "property": "plasma frequency and Fermi velocity", "method": {"name": "r²SCAN+rVV10", "program": "The DFT code and BoltzTraP2 26.3.1", "known_error": "In our tests on 28 metals, its plasma frequencies missed the measured ones by 13% in the median and were mostly too high, most of all in the magnets Fe and FeSn, at 1.7 and 2.6 times the measured."}, "caution": "Some of these results are doubtful; see the notes after them.", "values": {"plasma_frequency_eV": null, "rms_fermi_velocity_1e5_m_per_s": null, "resistivity_times_mean_free_path_1e-16_ohm_m2": null}, "structure": {"cell": {"a": 4.539, "c": 22.73}, "sites": [["Sr", "4e", 0, 0, 0.1188], ["Zn", "4d", 0, 0.5, 0.25], ["Bi", "4c", 0, 0.5, 0], ["Bi", "4e", 0, 0, 0.3258]], "relaxed_in": "r²SCAN+rVV10", "starting_structure": "a calculated one from the Materials Project"}, "ground_state": {"method": "r²SCAN+rVV10", "program": "dft", "energy_above_hull_meV_per_atom": 18, "magnetic_order": "none"}, "notes_on_the_results": {"notes": ["The sums over the Fermi surface are at 300 K, without spin–orbit coupling. The plasma frequency is Drude's, unscreened. All electrons are taken to have one mean free path λ, which isn't calculated. Correlations that make electrons heavier are left out. The figures below failed a check, so they are only a guide, and aren't given as values.", "The plasma frequency is 4.48 eV in the ab plane and 0.71 along c, with a root mean square of 3.68. The root-mean-square velocity is 9.63 × 10⁵ m/s.", "The resistivity times λ is 30.7 × 10⁻¹⁶ Ω m² in the ab plane and 308 along c, with a harmonic mean of 43.8.", "These figures aren't settled: between the two densest k-meshes that were used, the lowest, the middle and the highest plasma frequency differ by 0.04, 0.38 and 0.38 eV, and their root mean square by 8%.", "A check of the slopes at some points suggests that the interpolation makes the plasma frequency about 4% too low.", "The remaining notes are on the crystal's structure and ground state.", "Spin–orbit coupling takes the ground state's density of states at the Fermi level from 0.16 to 0.19 per eV per atom."]}, "run_times": {"this_property": ["r²SCAN+rVV10 single point with band energies (8 atoms, 243 k-points, bands at 45 k-points): 10 s on 4 vCPUs (Intel Xeon).", "r²SCAN+rVV10 single point with band energies, 17 runs (8 atoms, 243 k-points): from 7 s (bands at 87 k-points) to 58 s (bands at 2,622 k-points) on 16 vCPUs, summing to 8.3 min.", "BoltzTraP2, band interpolation and Boltzmann transport, 5 runs (8 atoms, 4 bands): from 4 s (45 irreducible k-points) to 29 s (1,624 irreducible k-points) on 4 vCPUs (AMD EPYC), summing to 58 s.", "BoltzTraP2, band interpolation and Boltzmann transport, 2 runs (8 atoms, 4 bands): 91 s (4,645 irreducible k-points) and 12 min (13,107 irreducible k-points) on 32 vCPUs.", "Together these used 9.3 vCPU-hours."]}}